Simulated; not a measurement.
{"what": "Modifying a surface, as before an etch: OH replaced by Br, on hydroxylated monoclinic HfO₂(-111), with 2.3 terminal OH and 2.3 bridging OH per nm²", "coverage": "4 exchanges in the cell, which is 3.1 per nm², or 4/3 for each (1×1) cell of the unreconstructed face", "series": "The coverage changes, through 1, 2, 4 and 6 in the cell.", "method": "Plane-wave PAW DFT in our DFT code, with a smooth cutoff centred on 570 eV, a Γ-centred 2×2 mesh, a dipole correction, and Gaussian smearing of 0.02 eV, extrapolated to zero. Slabs and gases were relaxed in r²SCAN+rVV10. RPBE, rev-vdW-DF2 and HSE06 are single points on the r²SCAN+rVV10 structures and lattice, and of those only rev-vdW-DF2 has dispersion. The cell keeps the untreated lattice, so a modified layer can be strained. Energies have no zero-point, thermal or spin–orbit terms, and none is a barrier. Each slab's energy had a search for lower electronic states, spin-polarised ones included (a lighter one in HSE06). Each gas is the lowest of a few shapes, in each functional's own lowest spin, which needn't be the measured ground state.", "starting_surface": "Hf₃₆H₁₂O₇₈, over 131.0 Å². The slab was cut from the bulk crystal, with 3 trilayers, of which the lowest is held. Water was split on it, at places that were sought with the learned potential PET-MAD and ranked in r²SCAN+rVV10. Its back has the same ending, which is held too. A terminal OH can lean over to bridge two Hf at almost no change of energy, so an adsorbate can move it. On the like face of ZrO₂ every OH is bridging.", "search": "Basin hopping with short anneals, on the learned potentials PET-MAD-XS and PET-MAD-S (1.6), which have no spin, tried 5,537 structures, with the added atoms on the surface, in its bonds and beneath it. The lowest structures on like materials and with other added elements were also tried here, first on a learned potential. The surface's own atoms could move, but none was added or lost beyond the exchange, which fixes only the net composition. A structure didn't count if a molecule had come off (but for a hydride that hydrogen bonds hold), if two like added atoms had bonded, if one lay among the held atoms, or if it stood over 6 Å above the starting top. DFT calculated 16 of them and relaxed 9, with PET-MAD-S choosing the optimiser's steps. The lowest in this cell needn't be the real surface's form, nor one that it can reach.", "known_errors": "This surface's values haven't been checked against measurements. On elemental metals, r²SCAN+rVV10 overbound 14 measured adatoms by a mean 12% of their bonds (0.41 eV), and RPBE erred by 5%. Against nine measured enthalpies of reactions among main-group gases, the bare electronic energies were off by a mean 2% (0.16 eV) in r²SCAN+rVV10, 8% in RPBE, 5% in rev-vdW-DF2 and 2% in HSE06. Against four of tungsten's fluorides, which also lack spin–orbit coupling, r²SCAN+rVV10 overbound by a mean 7% (0.9 eV). Removal energies haven't been checked against measurements, and aren't etch rates. They can jump by several eV between coverages, with how well the hole heals. Of about 1,600 whose remaining atoms another calculation also reached, a fifth were over 10% lower with the rest in its lowest known form. RPBE's removal energies can be far below the others'. In one test each on Si, TiN and HfO₂, relaxing the slabs in RPBE at its own volume raised them by 1, 5 and 19% (up to 0.65 eV), which closed under a fifth of that difference. A second search, twice as hard and from another seed, ended over 0.05 eV a cell above or below the first in 3 of 78 plain overlayers, and in 33 of 76 rebuilt layers. Those 33 differed by a median 3% of the mean reaction energy (0.04 eV), and four by over 10%. On the same structures and one k-point, VASP differed from our DFT code by a mean 0.7% in both 173 reaction energies (0.01 eV) and 100 removal energies (0.03 eV).", "lowest_structure_in_r²SCAN+rVV10": "The added atoms lie on the surface, and break none of its back bonds.", "reaction_energies_eV (negative is downhill)": [{"reaction": "OH(surface) + HBr(g) → Br(surface) + H₂O(g)", "mean_from_the_starting_surface": {"r²SCAN+rVV10": -0.48, "RPBE": -0.27, "rev-vdW-DF2": -0.39, "HSE06": -0.43}, "methods_on_its_sign": "they agree", "mean_from_2_to_4_in_the_cell": {"r²SCAN+rVV10": -0.3, "RPBE": -0.15, "rev-vdW-DF2": -0.25, "HSE06": -0.28}}, {"reaction": "OH(surface) + 1/2 Br₂(g) → Br(surface) + 1/2 O₂(g) + 1/2 H₂(g)", "mean_from_the_starting_surface": {"r²SCAN+rVV10": 1.48, "RPBE": 1.61, "rev-vdW-DF2": 1.59, "HSE06": 1.65}, "methods_on_its_sign": "they agree"}], "the_modified_layer": {"about": "All in r²SCAN+rVV10, as means over each group. For the surface's own atoms, two numbers are the values before and after the modification. Bonds are judged by distance. A back bond joins two of the starting surface's atoms, other than H and terminal groups, and counts as broken once it's 25% longer or another atom has gone into it. ICOHP (more negative for a stronger covalent bond, and not a bond energy) and the bond order ICOBI come from our DFT code's own, still provisional projection, and compare only between bonds of the same elements. Bader's charges are left out where their basins are in doubt. Löwdin's depend on the projection, and show only trends.", "added_atoms": [{"atoms": "4 Br, bonded to 2 Hf", "height_over_those_Å": 2.19, "Bader_charge_e": -0.68, "Löwdin_charge_e": -0.34, "Br–Hf": {"length_Å": 2.887, "range_Å": [2.67, 3.18], "ICOHP_eV": -2.45, "ICOBI": 0.43}}], "lowest_and_highest_added_atom_over_the_starting_top_Å": [-0.4, -0.11], "mean_distance_to_the_nearest_like_added_atom_Å": {"Br": 4.09}, "the_surface's_atoms": [{"atoms": "6 Hf, bonded to 1 Br of the added atoms", "rise_Å": -0.02, "Bader_charge_e": [2.72, 2.69], "change_of_Löwdin_charge_e": -0.05, "back_bonds_an_atom": {"before": 6.2, "kept": 6.0, "lost_in_the_exchange": 0.2}, "kept_back_bonds": {"to": "O", "length_Å": [2.151, 2.137], "ICOHP_eV": [-4.4, -4.48], "ICOBI": [0.531, 0.546]}}, {"atoms": "1 Hf, bonded to 2 Br of the added atoms", "rise_Å": 0.11, "Bader_charge_e": [2.72, 2.66], "change_of_Löwdin_charge_e": -0.13, "back_bonds_an_atom": {"before": 6.0, "kept": 5.0, "lost_in_the_exchange": 1.0}, "kept_back_bonds": {"to": "O", "length_Å": [2.111, 2.117], "ICOHP_eV": [-4.91, -4.74], "ICOBI": [0.606, 0.592]}}], "broken_back_bonds_in_the_cell": 0}, "levels_eV": {"about": "The edges are the highest filled and lowest empty levels on the mesh, from the vacuum over the top face. The whole slab's are often states of its untreated back, so the upper half's take only levels with a third or more of their weight above about the starting slab's middle, and can jump by 1 eV or more as a level crosses that share. They are a thin slab's, which may be surface states, and aren't the bulk's ionisation energy or electron affinity.", "edges": {"r²SCAN+rVV10": {"before": {"whole_slab": [-7.01, -2.14], "upper_half": [-7.01, -2.14]}, "after": {"whole_slab": [-6.89, -2.87], "upper_half": [-6.89, -2.83]}}, "HSE06": {"before": {"whole_slab": [-7.74, -1.76], "upper_half": [-7.74, -1.76]}, "after": {"whole_slab": [-7.42, -2.46], "upper_half": [-7.42, -2.39]}}}, "rise_of_the_vacuum_level_over_the_held_atoms'_potential": {"r²SCAN+rVV10": 0.74, "RPBE": 0.74, "rev-vdW-DF2": 0.69, "HSE06": 0.73}}, "other_structures": {"others_that_r²SCAN+rVV10_relaxed_to_within_0.01_to_0.2_eV_a_cell": 1, "some_with_other_sites_or_bonds (which needn't be the next lowest)": [{"r²SCAN+rVV10_energy_above_this_one_eV_a_cell": 0.24, "added_atoms": "2 Br bonded to 1 Hf; 2 Br bonded to 2 Hf. Broken bonds of the surface's own: 0."}, {"r²SCAN+rVV10_energy_above_this_one_eV_a_cell": 0.66, "added_atoms": "2 Br bonded to 1 Hf; 2 Br bonded to 2 Hf. Broken bonds of the surface's own: 1."}]}, "structure": {"about": "Relaxed in r²SCAN+rVV10, in Cartesian Å, and without its 81 deepest atoms.", "cell": [[11.87, 0.0, 0.0], [-4.945, 11.033, 0.0], [0.0, 0.0, 31.0]], "added": ["Br 2.81 6.69 13.17", "Br 8.16 3.16 13.15", "Br -3.09 10.54 13.14", "Br 1.12 9.94 12.89"], "others": ["H 6.65 5.67 12.92", "H 0.36 1.96 12.89", "O 0.37 2.55 12.13", "O 6.66 6.22 12.13", "O 3.30 1.74 11.48", "O -2.29 5.41 11.48", "O 3.98 9.07 11.47", "O 9.69 1.51 11.25", "O -1.53 8.88 11.24", "Hf 4.99 7.19 11.16", "O 0.15 5.12 11.15", "O 6.41 8.80 11.15", "Hf -0.67 10.91 11.15", "Hf -1.27 3.52 11.15", "O 4.12 5.18 11.15", "O 5.73 1.43 11.08", "Hf -1.06 6.93 10.79", "Hf 5.19 10.59 10.77", "Hf 4.54 3.23 10.75", "Hf 2.06 5.67 10.71", "Hf 7.65 2.00 10.70", "Hf -3.57 9.36 10.70", "O 0.92 7.50 10.67", "O 6.50 3.81 10.57", "O 0.22 0.14 10.54", "Hf 7.77 5.41 10.48", "Hf 1.48 1.74 10.48", "Hf 2.20 9.06 10.45", "O -3.20 7.37 10.07", "O 8.02 0.01 10.07", "O 2.40 3.69 10.06", "O 8.90 3.58 9.88", "O -2.33 10.95 9.88", "O 3.29 7.26 9.88", "O 0.45 10.09 9.66", "O 6.06 6.46 9.60", "O -0.22 2.79 9.60"]}, "run_times": ["r²SCAN+rVV10 relaxation of the starting surface in our DFT code, with other functionals' single points (126 atoms): 916 s on 16 vCPUs (AMD EPYC).", "r²SCAN+rVV10 relaxations of a gas in our DFT code, with other functionals' single points, 5 runs (2 to 3 atoms): 29 to 800 s each on 8 vCPUs (AMD EPYC).", "r²SCAN+rVV10 relaxations with the treatment undone, in our DFT code (126 atoms): 637 s on 16 vCPUs (AMD EPYC).", "HSE06 single points in our DFT code, from r²SCAN+rVV10's states (126 atoms): 82 s on one H100.", "basin hopping on the learned potentials PET-MAD-XS and PET-MAD-S (1.6), 2 runs (122 atoms): 1,499 to 1,763 s each on 16 vCPUs (AMD EPYC).", "r²SCAN+rVV10 relaxations of a coverage's candidates in our DFT code, with other functionals' single points (122 atoms): 6,302 s on 16 vCPUs (AMD EPYC).", "relaxations with a learned potential, and not DFT, 2 runs (122 atoms): 2 s each on one shared H100.", "a look for atoms to remove, on the learned potential PET-MAD-S (1.6): 1 s on 16 vCPUs (Intel Xeon).", "HSE06 single points in our DFT code, from r²SCAN+rVV10's states (122 atoms): 68 s on one H200."]}